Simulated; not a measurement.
{"formula": "AuGe(PO4)2", "space_group": "C2/m", "property": "magnetic ordering temperature, exchange couplings and magnons", "method": {"name": "r²SCAN fit to collinear orders' energies, with a classical Monte Carlo", "program": "The DFT code and UppASD 6.0.2", "known_error": "On insulators in our tests, it came within a quarter of the measured ordering temperature for 8 of 17, and was mostly too high."}, "notes": ["These values belong to the calculated collinear order, which may well not be the real one, and another order would have others.", "The couplings are from the energies of collinear orders, with the relaxed crystal held. 10 runs were made, in cells of up to 24 atoms. The k-meshes have 64 to 72 points.", "They are fitted to E = −Σ J e·e over pairs of unit vectors, so a positive J favours parallel spins. There are 5 couplings, out to 8.8 Å, which take in those of longer bonds. The fit has no separate term for 2 bonds within that reach, the shortest at 7.95 Å, so their couplings are either missing or taken in by others. They have as many terms as there are energies, so nothing tests the fit.", "The model leaves out anisotropy, which can hold a collinear order against a small gain.", "The Curie–Weiss temperature is much rougher than an ordering temperature, and can have the wrong sign where couplings compete.", "A coupling's neighbours are the number of such pairs that an atom of its first site has, on average.", "With the same couplings, quantum spins S would have mean-field and Curie–Weiss temperatures (S + 1)/S times as large as these classical ones.", "The values leave out spin–orbit coupling.", "The remaining notes are on the crystal's structure and ground state.", "r²SCAN can choose the wrong magnetic order, or give one to a crystal that really has none."], "caution": "Some of these results are doubtful; see the notes after them.", "structure": {"cell": {"a": 7.953, "b": 5.13, "c": 7.109, "beta": 95.68}, "sites": [["Au", "2a", 0, 0, 0], ["Ge", "2c", 0, 0, 0.5], ["P", "4i", 0.3362, 0, 0.2901], ["O", "4i", 0.2218, 0, 0.4493], ["O", "4i", 0.2486, 0, 0.0906], ["O", "8j", 0.0478, 0.2553, 0.6898]], "relaxed_in": "r²SCAN", "starting_structure": "a calculated one from the Alexandria database"}, "values": {"neel_temperature_K": 18, "mean_field_temperature_K": 42, "curie_weiss_temperature_K": -43, "model_keeps_the_order": false, "magnon_bandwidth_meV": null, "mean_spins_with_what_they_induce_μB": {"Au": 1.0}, "chief_couplings": [{"pair": "Au–Au", "distance_Å": 4.73, "neighbours": 4, "spins": "half opposed", "J_meV": 0.31}, {"pair": "Au–Au", "distance_Å": 5.13, "neighbours": 2, "spins": "opposed", "J_meV": -3.91}, {"pair": "Au–Au", "distance_Å": 7.11, "neighbours": 2, "spins": "opposed", "J_meV": -1.69}, {"pair": "Au–Au", "distance_Å": 8.21, "neighbours": 4, "spins": "half opposed", "J_meV": -0.22}, {"pair": "Au–Au", "distance_Å": 8.77, "neighbours": 4, "spins": "parallel", "J_meV": -0.07}]}, "ground_state": {"method": "r²SCAN", "program": "dft", "energy_above_hull_meV_per_atom": 82, "magnetic_order": "antiferromagnetic"}, "notes_on_the_results": {"notes": ["All of one atom's couplings add up to: Au +10.9 meV. In such a sum each counts as positive where it favours this order. In the model, parallel spins lie 11 meV per spin above this order, with the structure held.", "Cooled in UppASD, the model ends in a spiral or canted state, 0.03 meV per spin below this order. That gain is 0.6% of the cooled state's energy. In that state the Au–Au pairs at 4.73 Å that are opposed in this order have a mean cosine of −0.30, and the Au–Au pairs at 4.73 Å that are parallel in this order have a mean cosine of +0.42.", "In a classical Monte Carlo (UppASD) the cooled state orders at 18 K, against 42 K in mean field. That state isn't the collinear order that was calculated, but is nearly level with it and has no net moment either, so its temperatures are taken for the crystal's. In one direction its order has next to no stiffness, since its layers or chains are hardly coupled or since couplings cancel, and a lone layer or chain of such spins never quite orders. So the Monte Carlo's figure is only an estimate: the temperature at which the order spreads across the finite sample that was simulated, or across one of its layers. Whether and where the real crystal orders would depend on its anisotropy and on quantum fluctuations, which are left out.", "The remaining notes are on the crystal's structure and ground state.", "Without a U, the gap in r²SCAN of a compound with moments on an open d shell can be several times too narrow."]}, "run_times": {"this_property": ["r²SCAN single point, 10 runs (24 atoms, spin-polarised): from 9 s (64 k-points) to 20 s (72 k-points) on 16 vCPUs, summing to 2.1 min.", "UppASD, classical Heisenberg Monte Carlo temperature scan with the model's ground state and spin waves (2 spins and 16 couplings per cell, supercells of some thousands of spins): 4.5 min on 16 vCPUs (AMD EPYC).", "Together these used 1.8 vCPU-hours."]}}